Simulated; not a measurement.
{"material": "monolayer GaTe on Re(0001)", "family": "contacts to monolayer semiconductors", "design": {"channel": "GaTe", "contact": "Re", "face": null}, "system": "monolayer GaTe on Re(0001)", "channel": "GaTe", "contact": "Re", "contact_structure": "hcp", "contact_face": "(0001)", "method": "One unstrained sheet on a slab of the contact, relaxed in r²SCAN+rVV10 by our DFT code, with 0.1 eV of Gaussian smearing, from a structure that the learned potential PET-MAD had chosen and relaxed. The free sheet's HSE06 band edges, with spin–orbit shifts from r²SCAN in VASP, are placed by the electrostatic potential at the sheet's innermost atoms. The values are the cells' weighted mean.", "check_against_measurements": {"summary": "Against published spectra of 18 monolayers on clean conductors (such as those of Bruix et al.), hole barriers were 0.20 eV off (root mean square, and 0.64 at worst), and the change from one channel to another 0.13 eV off, while three monolayer transistors' electron barriers (Xing et al. and Liu et al.) were 0.16 to 0.63 eV under the calculated ones. The change from one contact to another is much less sure: in those spectra it was 0.23 eV off, no better than predicting no change (0.20), and in devices, mostly of thicker flakes that were calculated as one sheet, it was 0.34 eV off against 0.42, a gain that rests on one laboratory's series, with only 5 of 14 large calculated changes measured at half their size or more. One more measured contact gave no result, as its relaxation didn't settle. A later comparison, with one spectrum each of MoSSe, WSSe, PtTe₂, phosphorene, arsenene and PbI₂ (such as that of Sakano et al.), was worse: their hole barriers were 0.38 eV off (0.73 for phosphorene), and a change of channel 0.41 eV, against 0.73 for predicting none. Beyond those, only the dichalcogenides of Mo and W, PtSe₂, InSe and GaSe were compared. The other properties, the metallic compounds and most of the other contacts weren't.", "properties": {"electron barrier": {"bar": "missed, with an error of 0.23 eV in a change of contact in spectra, against 0.20 for predicting no change, though it met the bar in devices and, over all the spectra, for a change of channel", "least_change_taken_as_resolved": "0.45 eV"}, "hole barrier": {"bar": "missed, with an error of 0.23 eV in a change of contact in spectra, against 0.20 for predicting no change, though it met the bar in devices and, over all the spectra, for a change of channel", "least_change_taken_as_resolved": "0.45 eV"}}, "failed": {"a barrier's change between two contacts, against spectra": "an error in a change of 0.23 eV, against a bar of 0.40 and 0.20 for predicting no change, though it beat that against devices"}}, "limits": "This is an ideal, clean and static contact to an undoped sheet, unlike a metal that is evaporated straight onto one. The free sheet's edges are moved rigidly, which leaves out the contact's screening of the gap and the mixing of their states. Barriers read from transistors can be far lower. Only pure Fe, Co and Ni have spin, and no charge density wave is looked for, though a contact's free top layer can relax into one. The sheet can shift one thin slab's work function by up to about 0.3 eV.", "caution": "Some of these results are doubtful; see the notes after them.", "definitions": "The electron barrier is the sheet's conduction edge less the Fermi level, and the hole barrier the Fermi level less its valence edge. The spacing is between the two facing planes of atoms. The work of separation parts the two without letting either relax.", "free_sheet": {"structure": "GaSe type", "lattice_A": [4.064, 4.064], "ionisation_energy_eV": 5.626, "electron_affinity_eV": 3.504}, "values": {"electron_barrier_eV": 0.519, "hole_barrier_eV": 1.603, "work_function_of_slab_underside_eV": 5.16, "vacuum_level_change_on_adding_sheet_eV": -1.106, "rigid_work_of_separation_J_per_m2": 1.153, "spacing_between_outer_planes_A": 2.592}, "cells": [{"contact_thickness": "4 planes", "contact_strains": [-0.0154, -0.0154], "area_A2": 57.21, "weight": 0.5, "values": {"electron_barrier_eV": 0.535, "hole_barrier_eV": 1.588, "work_function_of_slab_underside_eV": 5.152, "vacuum_level_change_on_adding_sheet_eV": -1.085, "rigid_work_of_separation_J_per_m2": 1.231, "spacing_between_outer_planes_A": 2.587}, "largest_force_eV_per_A": 0.009, "structure_from_learned_potential": {"cell_A": [[8.128, 0.0, 0.0], [-4.064, 7.039, 0.0], [0.0, 0.0, 28.314]], "symbols": ["Ga", "Ga", "Te", "Te", "Ga", "Ga", "Te", "Te", "Ga", "Ga", "Te", "Te", "Ga", "Ga", "Te", "Te", "Re", "Re", "Re", "Re", "Re", "Re", "Re", "Re", "Re", "Re", "Re", "Re", "Re", "Re", "Re", "Re", "Re", "Re", "Re", "Re", "Re", "Re", "Re", "Re", "Re", "Re", "Re", "Re", "Re", "Re", "Re", "Re", "Re", "Re", "Re", "Re"], "positions_A": [[-0.614, 1.227, 20.005], [-0.61, 1.221, 17.554], [-0.673, 3.554, 21.309], [-0.68, 3.547, 16.141], [-2.691, 4.721, 19.98], [-2.694, 4.71, 17.517], [-2.692, 7.051, 21.309], [-2.694, 7.036, 16.143], [3.358, 1.232, 20.01], [3.34, 1.223, 17.561], [3.42, 3.558, 21.314], [3.418, 3.547, 16.144], [1.374, 4.671, 20.014], [1.366, 4.637, 17.566], [1.372, 7.071, 21.189], [1.364, 7.05, 16.417], [5.418, -0.001, 13.704], [4.059, 2.349, 13.64], [2.702, -0.003, 13.64], [2.71, 4.687, 13.642], [1.353, 2.344, 13.556], [0.004, -0.003, 13.639], [-0.005, 4.687, 13.642], [6.773, 2.348, 13.639], [5.416, 4.689, 13.553], [0.0, 6.257, 11.464], [2.709, 1.564, 11.464], [-2.709, 6.257, 11.464], [1.355, 3.91, 11.464], [0.0, 1.564, 11.464], [2.709, 6.257, 11.464], [-1.355, 3.91, 11.464], [5.418, 1.564, 11.464], [4.064, 3.91, 11.464], [5.418, 0.0, 9.159], [4.064, 2.346, 9.159], [2.709, 0.0, 9.159], [2.709, 4.692, 9.159], [1.355, 2.346, 9.159], [0.0, 0.0, 9.159], [0.0, 4.692, 9.159], [6.773, 2.346, 9.159], [5.418, 4.692, 9.159], [0.0, 6.257, 7.0], [2.709, 1.564, 7.0], [-2.709, 6.257, 7.0], [1.355, 3.91, 7.0], [0.0, 1.564, 7.0], [2.709, 6.257, 7.0], [-1.355, 3.91, 7.0], [5.418, 1.564, 7.0], [4.064, 3.91, 7.0]]}, "structure_after_dft": {"cell_A": [[8.128, 0.0, 0.0], [-4.064, 7.039, 0.0], [0.0, 0.0, 28.314]], "symbols": ["Ga", "Ga", "Te", "Te", "Ga", "Ga", "Te", "Te", "Ga", "Ga", "Te", "Te", "Ga", "Ga", "Te", "Te", "Re", "Re", "Re", "Re", "Re", "Re", "Re", "Re", "Re", "Re", "Re", "Re", "Re", "Re", "Re", "Re", "Re", "Re", "Re", "Re", "Re", "Re", "Re", "Re", "Re", "Re", "Re", "Re", "Re", "Re", "Re", "Re", "Re", "Re", "Re", "Re"], "positions_A": [[-0.635, 1.208, 20.015], [-0.616, 1.216, 17.556], [-0.679, 3.543, 21.286], [-0.68, 3.54, 16.118], [-2.697, 4.709, 19.974], [-2.699, 4.707, 17.508], [-2.697, 7.04, 21.284], [-2.699, 7.038, 16.118], [3.369, 1.209, 20.018], [3.343, 1.217, 17.559], [3.413, 3.544, 21.288], [3.409, 3.54, 16.119], [1.368, 4.674, 20.019], [1.364, 4.642, 17.562], [1.368, 7.056, 21.218], [1.362, 7.048, 16.357], [5.419, 0.0, 13.655], [4.067, 2.349, 13.593], [2.709, -0.004, 13.593], [2.713, 4.694, 13.593], [1.355, 2.346, 13.562], [0.0, -0.004, 13.592], [-0.003, 4.694, 13.593], [6.77, 2.349, 13.592], [5.418, 4.692, 13.546], [0.0, 6.257, 11.487], [2.709, 1.564, 11.487], [-2.709, 6.257, 11.487], [1.355, 3.91, 11.487], [0.0, 1.564, 11.487], [2.709, 6.257, 11.487], [-1.355, 3.91, 11.487], [5.418, 1.564, 11.487], [4.064, 3.91, 11.487], [5.418, 0.0, 9.137], [4.064, 2.346, 9.137], [2.709, 0.0, 9.137], [2.709, 4.692, 9.137], [1.355, 2.346, 9.137], [0.0, 0.0, 9.137], [0.0, 4.692, 9.137], [6.773, 2.346, 9.137], [5.418, 4.692, 9.137], [0.0, 6.257, 7.031], [2.709, 1.564, 7.031], [-2.709, 6.257, 7.031], [1.355, 3.91, 7.031], [0.0, 1.564, 7.031], [2.709, 6.257, 7.031], [-1.355, 3.91, 7.031], [5.418, 1.564, 7.031], [4.064, 3.91, 7.031]]}}, {"contact_thickness": "5 planes", "contact_strains": [-0.0154, -0.0154], "area_A2": 57.21, "weight": 0.5, "values": {"electron_barrier_eV": 0.503, "hole_barrier_eV": 1.619, "work_function_of_slab_underside_eV": 5.168, "vacuum_level_change_on_adding_sheet_eV": -1.127, "rigid_work_of_separation_J_per_m2": 1.075, "spacing_between_outer_planes_A": 2.596}, "largest_force_eV_per_A": 0.018, "structure_from_learned_potential": {"cell_A": [[8.128, 0.0, 0.0], [-4.064, 7.039, 0.0], [0.0, 0.0, 30.573]], "symbols": ["Ga", "Ga", "Te", "Te", "Ga", "Ga", "Te", "Te", "Ga", "Ga", "Te", "Te", "Ga", "Ga", "Te", "Te", "Re", "Re", "Re", "Re", "Re", "Re", "Re", "Re", "Re", "Re", "Re", "Re", "Re", "Re", "Re", "Re", "Re", "Re", "Re", "Re", "Re", "Re", "Re", "Re", "Re", "Re", "Re", "Re", "Re", "Re", "Re", "Re", "Re", "Re", "Re", "Re", "Re", "Re", "Re", "Re", "Re", "Re", "Re", "Re", "Re"], "positions_A": [[0.023, 0.035, 22.242], [0.018, 0.015, 19.779], [0.019, 2.367, 23.57], [0.015, 2.342, 18.404], [-1.968, 3.579, 22.267], [-1.967, 3.56, 19.816], [-2.025, 5.906, 23.572], [-2.031, 5.888, 18.406], [4.085, -0.017, 22.275], [4.077, -0.056, 19.828], [4.083, 2.382, 23.451], [4.072, 2.355, 18.677], [2.007, 3.582, 22.27], [1.986, 3.564, 19.823], [2.068, 5.909, 23.572], [2.065, 5.889, 18.409], [5.419, -0.006, 15.898], [4.063, 2.345, 15.962], [2.704, -0.006, 15.898], [2.704, 4.695, 15.896], [1.348, 2.343, 15.896], [-0.002, -0.003, 15.807], [-0.002, 4.69, 15.814], [6.777, 2.344, 15.895], [5.419, 4.694, 15.895], [0.0, 6.257, 13.717], [2.709, 1.564, 13.717], [-2.709, 6.257, 13.717], [1.355, 3.91, 13.717], [0.0, 1.564, 13.717], [2.709, 6.257, 13.717], [-1.355, 3.91, 13.717], [5.418, 1.564, 13.717], [4.064, 3.91, 13.717], [5.418, 0.0, 11.441], [4.064, 2.346, 11.441], [2.709, 0.0, 11.441], [2.709, 4.692, 11.441], [1.355, 2.346, 11.441], [0.0, 0.0, 11.441], [0.0, 4.692, 11.441], [6.773, 2.346, 11.441], [5.418, 4.692, 11.441], [0.0, 6.257, 9.159], [2.709, 1.564, 9.159], [-2.709, 6.257, 9.159], [1.355, 3.91, 9.159], [0.0, 1.564, 9.159], [2.709, 6.257, 9.159], [-1.355, 3.91, 9.159], [5.418, 1.564, 9.159], [4.064, 3.91, 9.159], [5.418, 0.0, 7.0], [4.064, 2.346, 7.0], [2.709, 0.0, 7.0], [2.709, 4.692, 7.0], [1.355, 2.346, 7.0], [0.0, 0.0, 7.0], [0.0, 4.692, 7.0], [6.773, 2.346, 7.0], [5.418, 4.692, 7.0]]}, "structure_after_dft": {"cell_A": [[8.128, 0.0, 0.0], [-4.064, 7.039, 0.0], [0.0, 0.0, 30.573]], "symbols": ["Ga", "Ga", "Te", "Te", "Ga", "Ga", "Te", "Te", "Ga", "Ga", "Te", "Te", "Ga", "Ga", "Te", "Te", "Re", "Re", "Re", "Re", "Re", "Re", "Re", "Re", "Re", "Re", "Re", "Re", "Re", "Re", "Re", "Re", "Re", "Re", "Re", "Re", "Re", "Re", "Re", "Re", "Re", "Re", "Re", "Re", "Re", "Re", "Re", "Re", "Re", "Re", "Re", "Re", "Re", "Re", "Re", "Re", "Re", "Re", "Re", "Re", "Re"], "positions_A": [[0.014, 0.019, 22.242], [0.013, 0.017, 19.786], [0.014, 2.351, 23.549], [0.014, 2.336, 18.391], [-1.988, 3.557, 22.278], [-1.966, 3.566, 19.82], [-2.031, 5.892, 23.551], [-2.041, 5.896, 18.392], [4.08, -0.014, 22.285], [4.076, -0.05, 19.83], [4.08, 2.367, 23.485], [4.073, 2.358, 18.64], [2.018, 3.558, 22.282], [1.989, 3.568, 19.827], [2.061, 5.893, 23.555], [2.066, 5.894, 18.393], [5.423, -0.0, 15.862], [4.065, 2.347, 15.928], [2.706, -0.0, 15.862], [2.711, 4.696, 15.862], [1.353, 2.344, 15.862], [-0.0, -0.0, 15.806], [0.0, 4.693, 15.816], [6.775, 2.344, 15.861], [5.417, 4.696, 15.861], [0.0, 6.257, 13.725], [2.709, 1.564, 13.725], [-2.709, 6.257, 13.725], [1.355, 3.91, 13.725], [0.0, 1.564, 13.725], [2.709, 6.257, 13.725], [-1.355, 3.91, 13.725], [5.418, 1.564, 13.725], [4.064, 3.91, 13.725], [5.418, 0.0, 11.436], [4.064, 2.346, 11.436], [2.709, 0.0, 11.436], [2.709, 4.692, 11.436], [1.355, 2.346, 11.436], [0.0, 0.0, 11.436], [0.0, 4.692, 11.436], [6.773, 2.346, 11.436], [5.418, 4.692, 11.436], [0.0, 6.257, 9.163], [2.709, 1.564, 9.163], [-2.709, 6.257, 9.163], [1.355, 3.91, 9.163], [0.0, 1.564, 9.163], [2.709, 6.257, 9.163], [-1.355, 3.91, 9.163], [5.418, 1.564, 9.163], [4.064, 3.91, 9.163], [5.418, 0.0, 7.016], [4.064, 2.346, 7.016], [2.709, 0.0, 7.016], [2.709, 4.692, 7.016], [1.355, 2.346, 7.016], [0.0, 0.0, 7.016], [0.0, 4.692, 7.016], [6.773, 2.346, 7.016], [5.418, 4.692, 7.016]]}}], "notes_on_the_results": {"notes": ["the sheet is chemically bound, by over 1 J/m², so mixed states may lie in its gap, and the barriers only say where the free sheet's edges would lie"]}, "run_times": ["starting structure from the learned potential PET-MAD, 2 runs (52 to 61 atoms): 40 to 54 s each on 16 vCPUs (AMD EPYC).", "r²SCAN+rVV10 relaxation in our DFT code, 2 runs (52 to 61 atoms): 332 to 342 s each on 16 vCPUs (AMD EPYC).", "r²SCAN+rVV10 single point in our DFT code, 2 runs (52 to 61 atoms): 136 to 265 s each on 16 vCPUs (AMD EPYC, Intel Xeon).", "r²SCAN+rVV10 single points on the whole and its two parts in our DFT code, 2 runs (52 to 61 atoms): 101 to 192 s each on 16 vCPUs (AMD EPYC, Intel Xeon)."]}